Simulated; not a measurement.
{"formula": "MgNiRh4Al2", "space_group": "P4/mmm", "property": "plasma frequency and Fermi velocity", "method": {"name": "r²SCAN", "program": "The DFT code and BoltzTraP2 26.3.1", "known_error": "In our tests on 28 metals, its plasma frequencies missed the measured ones by 13% in the median and were mostly too high, most of all in the magnets Fe and FeSn, at 1.7 and 2.6 times the measured."}, "notes": ["BoltzTraP2 interpolated the bands from 189 irreducible k-points. The sums over the Fermi surface are at 300 K, without spin–orbit coupling. The plasma frequency is Drude's, unscreened. All electrons are taken to have one mean free path λ, which isn't calculated. Correlations that make electrons heavier are left out.", "These are the figures of the magnetic order that is given, and can change much with that order.", "The remaining notes are on the crystal's structure and ground state.", "r²SCAN can give a metal moments that are too large, or that the real one lacks, and can choose the wrong order."], "values": {"plasma_frequency_eV": 4.21, "rms_fermi_velocity_1e5_m_per_s": 5.9, "resistivity_times_mean_free_path_1e-16_ohm_m2": 20.3, "lowest_plasma_frequency_eV": 4.0, "highest_plasma_frequency_eV": 4.32, "resistivity_times_mean_free_path_along_best_axis_1e-16_ohm_m2": 19.3, "resistivity_times_mean_free_path_along_worst_axis_1e-16_ohm_m2": 22.6, "spin_polarisation_of_current_percent": 46}, "structure": {"cell": {"a": 4.222, "c": 5.975}, "sites": [["Mg", "1a", 0, 0, 0], ["Ni", "1d", 0.5, 0.5, 0.5], ["Rh", "4i", 0, 0.5, 0.2583], ["Al", "1b", 0, 0, 0.5], ["Al", "1c", 0.5, 0.5, 0]], "relaxed_in": "r²SCAN", "starting_structure": "a calculated one from the Open Quantum Materials Database"}, "ground_state": {"method": "r²SCAN", "program": "dft", "energy_above_hull_meV_per_atom": 21, "magnetic_order": "ferromagnetic"}, "notes_on_the_results": {"notes": ["The plasma frequency is 4.32 eV in the ab plane and 4.00 along c, with a root mean square of 4.21.", "The resistivity times λ is 19.3 × 10⁻¹⁶ Ω m² in the ab plane and 22.6 along c, with a harmonic mean of 20.3.", "The mean plasma frequency is 3.60 eV for the majority spin and 2.19 eV for the minority spin, which add in squares. In these sums the two spins have 0.13 and 0.13 states per eV and atom, with root-mean-square velocities of 7.14 and 4.33 × 10⁵ m/s. With one relaxation time, the current's spin polarisation is 46%, in favour of the majority spin."]}, "run_times": {"this_property": ["r²SCAN single point with band energies, 3 runs (8 atoms, 810 k-points, spin-polarised): from 10 s (bands at 75 k-points) to 15 s (bands at 320 k-points) on 16 vCPUs (AMD EPYC), summing to 37 s.", "BoltzTraP2, band interpolation and Boltzmann transport, 2 runs (8 atoms, 13 bands): 28 s (75 irreducible k-points) and 28 s (189 irreducible k-points) on 4 vCPUs (Intel Xeon).", "Together these used 14 vCPU-minutes."]}}